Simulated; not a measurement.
{"formula": "ScHf2Zr7", "space_group": "Immm", "property": "Bader charges", "method": {"name": "r²SCAN, with Bader's analysis of the density", "program": "our DFT code", "known_error": "In our tests on over 100 crystals, our DFT code's and VASP's mean charges of an element differed by 0.01 e in the median, and by about 0.3 e at most, in perchlorates, where our DFT code's match a calculation with all the electrons."}, "notes": ["Sites are numbered by element in the order of the structure's list, and are given only where an element's atoms differ by 0.05 e or more.", "A Bader charge is not an oxidation state: in a salt it's usually smaller, and in an alloy it also counts how the atoms share the space.", "Our own script averages the atoms' charges, and gives any maximum of the density on a bond between two like atoms of a non-metal or metalloid to those atoms.", "Electrons between the atoms, as in an electride, count as an atom's unless the density has a maximum there.", "The values leave out spin–orbit coupling."], "values": {"mean_charges_e": {"Sc": 1.16, "Hf": -0.84, "Zr": 0.08}, "charges_of_unlike_sites_e": {"Zr1": 0.0, "Zr2": -0.3, "Zr3": 0.28}, "mean_basin_volumes_Å3": {"Sc": 13.9, "Hf": 27.6, "Zr": 23.2}}, "structure": {"cell": {"a": 4.942, "b": 6.292, "c": 14.886}, "sites": [["Sc", "2a", 0, 0, 0], ["Hf", "4j", 0.5, 0, 0.2958], ["Zr", "2d", 0.5, 0, 0.5], ["Zr", "4i", 0, 0, 0.2031], ["Zr", "8l", 0, 0.2468, 0.3955]], "relaxed_in": "r²SCAN", "starting_structure": "a calculated one from the Alexandria database"}, "ground_state": {"method": "r²SCAN", "program": "our DFT code", "energy_above_hull_meV_per_atom": 80, "magnetic_order": "none"}, "run_times": {"this_property": ["Our DFT code, r²SCAN single point with Bader charges (10 atoms, 432 k-points): 51 s on 4 vCPUs (AMD EPYC)."]}}